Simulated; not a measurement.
{"material": "amorphous SiO₂/largely crystalline HfO₂ with an oxide layer of 75% Li and 25% Ta", "family": "dipole layers between amorphous silica and largely crystalline hafnia", "design": {"dopant": "Ta", "codopant": "Li", "share": 75}, "added_cations_1e14_per_cm2": {"Li": 5.44, "Ta": 1.81}, "method": "Learned potentials made this structure. NEP89 quenched the two films, and PET-MAD relaxed them, and then, with every mass set to 25 u, melted the middle of the stack at 5000 K, held it at 3200 K for 4.5 ps, cooled it to 1400 K in 9 ps and then to 100 K, and relaxed it. r²SCAN at 500 eV (PAW, Γ point, dipole correction) then relaxed it for up to 12 steps, towards 0.12 eV/Å. Atoms tagged 0 stayed where the potentials put them, and those tagged 2 moved as one body. The undoped stacks' and crystalline oxides' values were calculated beforehand in the DFT code, with the same PAW files. A threshold shift is the vacuum step of a blank, which is the same stack with a layer of HfO₂, less this stack's.", "check_against_measurements": "This method missed its check: for six elements, differences between mean shifts were 0.32 V off, where 0.25 was allowed and predicting no change gives 0.44. That supports a large change's direction, and not its size. The other quantities are unchecked. No measured shift was compared for Li.", "limits": "There is no silicon channel, gate metal or fixed charge, and the layer was put at the interface by hand. The potentials have no explicit long-range electrostatics. PET-MAD's energies favour large dipoles more than r²SCAN's do, so it probably exaggerates differences between layers. The slab's free faces can set its gap. The melt's height is fixed by an assumed volume for each oxide, which the added thickness mostly repeats.", "note": "This is one small glass. Its step scatters from glass to glass by 0.6 to 1.2 V, depending on the layer, so only the mean of many is a prediction. A state's shares are as the DFT code divides it among the atoms, and another division would give other shares.", "zero_of_the_shifts": "The blank only adds HfO₂ to HfO₂, which should shift nothing, yet its vacuum step lies 0.26 ± 0.05 V from that of the stack with no layer, for an unknown cause. So the zero of these shifts is unsure by about that much, and those from the blank were mostly more negative than the measured ones.", "threshold_shift_of_all_cells_V": {"mean": -0.899, "standard_error": 0.077, "cells": 127, "mean_from_the_stack_with_no_layer": -0.644}, "r2SCAN": {"vacuum_step_hafnia_less_silica_eV": -1.071, "slab_gap_eV": 3.077, "highest_filled_state_shares": {"O": 0.93, "Si": 0.03, "Hf": 0.0, "Li": 0.04, "Ta": 0.0}, "lowest_empty_state_shares": {"O": 0.4, "Si": 0.0, "Hf": 0.59, "Li": 0.0, "Ta": 0.0}, "threshold_shift_V": -0.547, "largest_force_left_eV_per_angstrom": 0.086, "dopants": {"Li": {"effective_coordination_number": 2.73, "oxygen_bond_angstrom": 1.964, "share_of_its_oxygens_on_Si": 0.62, "share_of_its_oxygens_on_Hf": 0.5}, "Ta": {"effective_coordination_number": 4.98, "oxygen_bond_angstrom": 1.939, "share_of_its_oxygens_on_Si": 0.73, "share_of_its_oxygens_on_Hf": 0.36}}, "Si_O_Si_bridges": 41, "oxygens_on_one_Si": 14, "O_O_bonds": 0}, "structure_from_the_learned_potentials": {"cell_angstrom": [10.5, 10.5, 28.0], "elements": "O O O O O O Si Si O Si Si O Si Si O O O Si O O O O O Si O Si O O O O O O Si O O Si Si Si O Si O O O O Si O O O Si O O Si Si Si O Si O O O Si O Si O O O Si O O O Si O O O Hf O Hf O O Hf O O O O O Hf Hf O O O O O O Hf O Hf O O O O Hf O O O O O O Hf Hf Hf Hf O O Hf O O O Hf Hf O O O Hf O O O Hf Hf Hf O Hf O O O Hf Hf O O Hf O O O O O Hf Li O Li O Li Li O O O O Ta O O Ta Li Li", "tags": "0100101101011100000011111000011001011101100101010000111000100011111111112112211222121222121121121111222111121211222221222121222221211211121121111111111111111111", "positions_angstrom": [[6.141, 8.973, 7.387], [10.317, 4.736, 11.577], [9.391, 1.949, 9.146], [10.166, 5.298, 6.34], [0.835, 7.618, 9.864], [6.963, 2.756, 8.499], [8.34, 3.201, 9.262], [4.426, 0.839, 12.118], [1.742, 6.793, 5.568], [4.161, 8.769, 10.615], [8.683, 5.002, 6.947], [8.812, 0.196, 11.193], [9.319, 3.515, 12.01], [6.353, 5.662, 12.837], [5.403, 3.307, 6.541], [3.148, 7.397, 7.745], [1.824, 9.548, 8.07], [3.17, 6.574, 6.341], [3.683, 3.306, 8.519], [4.172, 9.455, 9.136], [8.953, 8.801, 14.141], [10.177, 2.16, 12.038], [0.156, 7.723, 12.307], [3.602, 3.274, 10.167], [4.685, 7.272, 10.292], [0.199, 6.823, 6.091], [8.494, 9.266, 6.663], [4.538, 7.1, 5.612], [6.724, 8.22, 5.091], [4.16, 1.923, 10.886], [1.684, 3.952, 13.249], [7.877, 6.436, 6.725], [0.592, 8.653, 8.657], [2.065, 3.552, 10.663], [10.077, 9.801, 9.14], [9.026, 0.401, 9.608], [1.471, 7.518, 11.336], [8.526, 10.181, 14.926], [7.638, 0.006, 8.901], [10.364, 8.051, 13.899], [9.644, 0.018, 16.053], [3.407, 5.007, 6.592], [8.854, 4.558, 8.52], [2.043, 6.041, 11.642], [5.357, 8.448, 6.03], [10.214, 6.599, 14.644], [4.016, 9.436, 6.372], [6.005, 4.13, 13.073], [8.147, 7.855, 5.881], [7.968, 3.675, 6.261], [6.979, 1.038, 6.553], [7.304, 10.127, 7.374], [1.557, 3.439, 14.803], [5.306, 5.79, 10.08], [7.064, 10.071, 15.596], [4.506, 4.257, 7.508], [0.11, 7.644, 7.493], [5.345, 5.358, 8.421], [8.495, 0.824, 13.724], [3.329, 9.028, 7.82], [9.567, 7.525, 5.113], [6.842, 2.643, 6.889], [8.159, 3.455, 10.863], [8.61, 3.014, 17.328], [5.294, 1.357, 13.34], [9.596, 0.721, 12.512], [4.397, 4.59, 10.681], [4.926, 9.883, 11.512], [6.594, 5.879, 11.112], [1.453, 4.546, 11.778], [2.698, 8.566, 11.356], [1.579, 2.948, 17.333], [10.358, 3.64, 22.907], [3.338, 9.443, 17.46], [10.39, 7.88, 19.034], [10.356, 10.331, 21.382], [5.107, 9.213, 21.094], [10.174, 0.129, 19.126], [5.059, 6.747, 18.73], [5.106, 6.491, 20.895], [5.107, 3.961, 21.085], [6.855, 3.642, 22.904], [3.387, 7.923, 18.947], [8.606, 9.216, 21.089], [5.09, 1.54, 18.776], [6.857, 5.08, 21.375], [10.359, 6.447, 22.847], [10.354, 1.198, 22.858], [6.817, 2.648, 19.084], [1.606, 9.211, 21.09], [0.131, 4.074, 15.408], [10.341, 5.363, 19.25], [1.606, 7.739, 22.478], [5.068, 8.109, 17.036], [3.35, 4.101, 17.469], [8.608, 3.966, 21.093], [3.388, 2.655, 18.994], [1.64, 5.488, 17.279], [10.369, 2.661, 19.143], [6.692, 9.287, 17.487], [5.114, 1.24, 20.898], [8.607, 6.493, 20.892], [3.354, 8.887, 22.909], [7.057, 0.114, 19.036], [3.371, 5.358, 19.219], [3.312, 10.025, 15.384], [6.767, 4.081, 17.491], [1.607, 2.492, 22.483], [8.653, 6.826, 18.703], [5.106, 7.74, 22.481], [9.047, 5.661, 17.006], [7.241, 4.664, 15.573], [10.359, 5.078, 21.375], [3.357, 6.444, 22.851], [1.611, 6.488, 20.893], [10.355, 8.888, 22.906], [3.357, 10.325, 21.38], [10.468, 9.372, 17.549], [6.856, 6.448, 22.85], [6.857, 8.889, 22.907], [8.608, 1.246, 20.898], [1.632, 1.551, 18.812], [1.609, 3.959, 21.089], [7.979, 6.045, 13.334], [3.358, 3.638, 22.906], [3.358, 5.077, 21.376], [8.606, 7.743, 22.477], [5.108, 2.494, 22.48], [3.359, 1.196, 22.85], [8.6, 1.664, 18.879], [1.603, 1.239, 20.9], [6.944, 5.339, 19.09], [6.795, 7.826, 18.961], [6.857, 10.331, 21.382], [10.417, 4.118, 17.621], [1.626, 0.164, 17.374], [8.793, 3.661, 13.52], [8.607, 2.493, 22.484], [5.414, 6.668, 13.614], [5.132, 2.919, 17.187], [6.861, 1.198, 22.858], [5.064, 0.155, 17.324], [3.368, 0.118, 19.239], [1.65, 6.79, 18.805], [4.504, 3.661, 13.998], [1.185, 8.69, 14.591], [1.308, 6.801, 15.821], [1.459, 1.801, 14.782], [8.897, 6.484, 11.693], [5.249, 6.694, 15.438], [5.033, 5.442, 17.178], [1.603, 8.154, 17.182], [0.339, 10.367, 12.997], [2.935, 0.482, 12.747], [8.86, 5.127, 14.817], [8.595, 8.446, 17.337], [2.992, 3.937, 15.395], [1.928, 0.058, 14.227], [5.254, 0.289, 15.02], [6.787, 2.515, 13.336]]}, "structure_after_r2SCAN": {"cell_angstrom": [10.5, 10.5, 28.0], "elements": "O O O O O O Si Si O Si Si O Si Si O O O Si O O O O O Si O Si O O O O O O Si O O Si Si Si O Si O O O O Si O O O Si O O Si Si Si O Si O O O Si O Si O O O Si O O O Si O O O Hf O Hf O O Hf O O O O O Hf Hf O O O O O O Hf O Hf O O O O Hf O O O O O O Hf Hf Hf Hf O O Hf O O O Hf Hf O O O Hf O O O Hf Hf Hf O Hf O O O Hf Hf O O Hf O O O O O Hf Li O Li O Li Li O O O O Ta O O Ta Li Li", "tags": "0100101101011100000011111000011001011101100101010000111000100011111111112112211222121222121121121111222111121211222221222121222221211211121121111111111111111111", "positions_angstrom": [[6.141, 8.973, 7.387], [10.37, 4.786, 11.449], [9.391, 1.949, 9.146], [10.166, 5.298, 6.34], [0.894, 7.618, 9.838], [6.963, 2.756, 8.499], [8.342, 3.198, 9.254], [4.549, 0.863, 12.029], [1.742, 6.793, 5.568], [4.228, 8.774, 10.611], [8.683, 5.002, 6.947], [8.851, 0.225, 11.188], [9.397, 3.558, 11.923], [6.489, 5.715, 12.732], [5.403, 3.307, 6.541], [3.148, 7.397, 7.745], [1.824, 9.548, 8.07], [3.17, 6.574, 6.341], [3.683, 3.306, 8.519], [4.172, 9.455, 9.136], [9.076, 8.934, 14.084], [10.278, 2.22, 11.892], [0.235, 7.782, 12.252], [3.655, 3.283, 10.15], [4.726, 7.277, 10.274], [0.199, 6.823, 6.091], [8.494, 9.266, 6.663], [4.538, 7.1, 5.612], [6.724, 8.22, 5.091], [4.267, 1.929, 10.795], [1.738, 3.98, 13.127], [7.877, 6.436, 6.725], [0.592, 8.653, 8.657], [2.108, 3.556, 10.589], [10.077, 9.801, 9.14], [9.031, 0.405, 9.6], [1.55, 7.545, 11.3], [8.644, 10.321, 14.848], [7.638, 0.006, 8.901], [10.45, 8.14, 13.83], [9.669, 0.197, 16.052], [3.407, 5.007, 6.592], [8.854, 4.558, 8.52], [2.115, 6.065, 11.574], [5.357, 8.448, 6.03], [10.323, 6.691, 14.567], [4.016, 9.436, 6.372], [6.149, 4.187, 12.997], [8.147, 7.855, 5.881], [7.968, 3.675, 6.261], [6.979, 1.038, 6.553], [7.304, 10.127, 7.374], [1.687, 3.48, 14.676], [5.342, 5.793, 10.061], [7.16, 10.159, 15.433], [4.506, 4.257, 7.508], [0.11, 7.644, 7.493], [5.345, 5.358, 8.421], [8.671, 0.963, 13.665], [3.329, 9.028, 7.82], [9.567, 7.525, 5.113], [6.842, 2.643, 6.889], [8.175, 3.463, 10.85], [8.767, 3.069, 17.11], [5.434, 1.406, 13.225], [9.728, 0.795, 12.427], [4.441, 4.597, 10.683], [5.034, 9.888, 11.467], [6.683, 5.89, 11.003], [1.502, 4.579, 11.672], [2.768, 8.592, 11.364], [1.739, 2.981, 17.122], [10.54, 3.688, 22.681], [3.51, 9.461, 17.26], [10.561, 7.929, 18.824], [10.538, 10.378, 21.155], [5.288, 9.26, 20.868], [10.389, 0.16, 18.921], [5.231, 6.783, 18.522], [5.288, 6.538, 20.669], [5.289, 4.008, 20.859], [7.036, 3.689, 22.678], [3.569, 7.963, 18.752], [8.788, 9.263, 20.862], [5.257, 1.579, 18.558], [7.038, 5.127, 21.149], [10.541, 6.494, 22.62], [10.536, 1.245, 22.632], [6.995, 2.669, 18.859], [1.787, 9.258, 20.864], [0.271, 4.135, 15.261], [10.529, 5.414, 19.042], [1.787, 7.786, 22.252], [5.239, 8.133, 16.83], [3.519, 4.133, 17.272], [8.789, 4.013, 20.866], [3.55, 2.688, 18.776], [1.814, 5.521, 17.07], [10.525, 2.686, 18.924], [6.852, 9.316, 17.294], [5.296, 1.287, 20.671], [8.788, 6.54, 20.666], [3.535, 8.934, 22.683], [7.23, 0.142, 18.828], [3.539, 5.398, 19.006], [3.501, 10.028, 15.176], [6.919, 4.117, 17.294], [1.788, 2.539, 22.257], [8.821, 6.873, 18.498], [5.288, 7.787, 22.255], [9.213, 5.698, 16.829], [7.352, 4.803, 15.418], [10.54, 5.125, 21.149], [3.539, 6.492, 22.624], [1.793, 6.535, 20.666], [10.536, 8.935, 22.679], [3.538, 10.372, 21.154], [10.638, 9.396, 17.348], [7.038, 6.495, 22.623], [7.039, 8.936, 22.681], [8.789, 1.293, 20.671], [1.792, 1.57, 18.579], [1.79, 4.006, 20.862], [8.129, 6.095, 13.182], [3.54, 3.686, 22.68], [3.539, 5.124, 21.15], [8.787, 7.79, 22.251], [5.29, 2.541, 22.253], [3.541, 1.244, 22.624], [8.775, 1.677, 18.625], [1.784, 1.286, 20.674], [7.11, 5.377, 18.883], [6.963, 7.864, 18.764], [7.038, 10.378, 21.156], [10.578, 4.151, 17.437], [1.791, 0.192, 17.114], [8.922, 3.7, 13.443], [8.789, 2.54, 22.258], [5.55, 6.754, 13.45], [5.296, 2.942, 16.964], [7.043, 1.246, 22.632], [5.221, 0.177, 17.134], [3.513, 0.159, 19.015], [1.824, 6.823, 18.594], [4.64, 3.715, 13.886], [1.252, 8.791, 14.543], [1.499, 6.844, 15.637], [1.589, 1.847, 14.665], [9.031, 6.538, 11.546], [5.427, 6.765, 15.266], [5.184, 5.469, 16.981], [1.79, 8.177, 16.996], [0.479, 10.432, 12.871], [3.043, 0.56, 12.628], [8.997, 5.195, 14.69], [8.76, 8.462, 17.118], [3.145, 3.978, 15.202], [2.064, 0.113, 14.118], [5.388, 0.316, 14.86], [6.919, 2.559, 13.204]]}, "run_times": ["melt and quench of 2 cells with the learned potential PET-MAD, 64 runs (160 atoms): 2,686 to 5,239 s each on 4 vCPUs (AMD EPYC, Intel Xeon).", "r²SCAN relaxation, 127 runs (160 atoms): 99 to 911 s each on 16 vCPUs (AMD EPYC, Intel Xeon).", "HSE06 single point, 3 runs (160 atoms): 622 to 738 s each on 16 vCPUs (Intel Xeon)."]}